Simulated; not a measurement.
{"formula": "Zr4CS5", "space_group": "C2/m", "property": "band gap", "method": {"name": "HSE06, without phonons or spin–orbit coupling", "program": "dft", "known_error": "In our tests HSE06 closed several narrow gaps, of up to 0.3 eV, and an optical one of 0.75 eV. A zero can also be false where the real crystal has a lower symmetry."}, "notes": ["The calculation keeps the crystal's symmetry, so it could miss a gap that needs orbitals or charges to order, or atoms to pair."], "structure": {"cell": {"a": 15.675, "b": 3.555, "c": 7.168, "beta": 102.69}, "sites": [["Zr", "4i", 0.1537, 0, 0.0801], ["Zr", "4i", 0.4995, 0, 0.2289], ["C", "2a", 0, 0, 0], ["S", "2c", 0, 0, 0.5], ["S", "4i", 0.3306, 0, 0.1728], ["S", "4i", 0.3357, 0, 0.6671]], "relaxed_in": "r²SCAN", "starting_structure": "a calculated one from the Alexandria database"}, "values": {"band_gap_eV": 0.0}, "ground_state": {"method": "r²SCAN", "program": "dft", "energy_above_hull_meV_per_atom": 44, "band_gap_eV": 0.0, "magnetic_order": "none"}, "run_times": {"this_property": ["HSE06 single point with band energies (10 atoms, 96 k-points, bands at 11 k-points): 27 s on 16 vCPUs (AMD EPYC)."]}}